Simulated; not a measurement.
{"material": "amorphous SiO₂/largely crystalline HfO₂ with an oxide layer of 50% Lu and 50% Nb, at 3.6×10¹⁴ cations/cm²", "family": "thinner and thicker dipole layers between amorphous silica and largely crystalline hafnia", "design": {"dopant": "Lu", "codopant": "Nb", "share": 50, "cations": 4}, "added_cations_1e14_per_cm2": {"Lu": 1.81, "Nb": 1.81}, "method": "Learned potentials made this structure. NEP89 quenched the two films, and PET-MAD relaxed them, and then, with every mass set to 25 u, melted the middle of the stack at 5000 K, held it at 3200 K for 4.5 ps, cooled it to 1400 K in 9 ps and then to 100 K, and relaxed it. r²SCAN at 500 eV (PAW, Γ point, dipole correction) then relaxed it for up to 12 steps, towards 0.12 eV/Å. Atoms tagged 0 stayed where the potentials put them, and those tagged 2 moved as one body. The undoped stacks' and crystalline oxides' values were calculated beforehand in the DFT code, with the same PAW files. A threshold shift is the vacuum step of a blank, which is the same stack with a layer of HfO₂, less this stack's. The blank's layer has as many cations as this one. What HSE06 adds to the blank is taken from a blank with eight. No cell was tested for whether bonds still join the silica to the hafnia.", "check_against_measurements": "At this dose the method failed its check. With La, Al and Y, mean shifts from the blank were 0.165 V off, where predicting no shift gives 0.166, though the three came out in the measured order. From the stack with no layer, which wasn't the check's zero, they were 0.05 V off. The measured values were interpolated or scaled from other doses, and the other elements and quantities are unchecked at this one. No measured shift was compared for Lu. No measured shift was compared for Nb.", "limits": "There is no silicon channel, gate metal or fixed charge, and the layer was put at the interface by hand. The potentials have no explicit long-range electrostatics. PET-MAD's energies favour large dipoles more than r²SCAN's do, so it probably exaggerates differences between layers. The slab's free faces can set its gap. The melt's height is fixed by an assumed volume for each oxide, which the added thickness mostly repeats.", "note": "This is one small glass. Its step scatters from glass to glass by 0.6 to 1.2 V, depending on the layer, so only the mean of many is a prediction. A state's shares are as the DFT code divides it among the atoms, and another division would give other shares.", "zero_of_the_shifts": "The blank only adds HfO₂ to HfO₂, which should shift nothing, yet its vacuum step lies 0.21 ± 0.05 V from that of the stack with no layer, for an unknown cause. So the zero of these shifts is unsure by about that much, and those from the blank were mostly more negative than the measured ones. This layer's mean shift is negative from the blank and positive from the stack with no layer, so the calculation doesn't show which way it moves a threshold.", "threshold_shift_of_all_cells_V": {"mean": -0.045, "standard_error": 0.076, "cells": 127, "mean_from_the_stack_with_no_layer": 0.175}, "r2SCAN": {"vacuum_step_hafnia_less_silica_eV": -1.389, "slab_gap_eV": 3.543, "highest_filled_state_shares": {"O": 0.92, "Si": 0.0, "Hf": 0.04, "Nb": 0.0, "Lu": 0.03}, "lowest_empty_state_shares": {"O": 0.31, "Si": 0.01, "Hf": 0.04, "Nb": 0.63, "Lu": 0.01}, "threshold_shift_V": -0.207, "largest_force_left_eV_per_angstrom": 0.093, "dopants": {"Lu": {"effective_coordination_number": 5.37, "oxygen_bond_angstrom": 2.206, "share_of_its_oxygens_on_Si": 0.2, "share_of_its_oxygens_on_Hf": 0.8}, "Nb": {"effective_coordination_number": 4.54, "oxygen_bond_angstrom": 1.909, "share_of_its_oxygens_on_Si": 0.44, "share_of_its_oxygens_on_Hf": 0.44}}, "Si_O_Si_bridges": 42, "oxygens_on_one_Si": 12, "O_O_bonds": 0}, "structure_from_the_learned_potentials": {"cell_angstrom": [10.5, 10.5, 28.0], "elements": "O O Si O O O O O O Si Si O Si Si Si O O O Si O O O Si O O O Si Si O O Si O O O Si O Si O O Si O O O O O Si O Si O Si Si O O Si Si Si O O O O O Si O O O O Si Si O O O O Hf O O Hf Hf O O Hf O O O Hf O O O O O O O O O Hf O O O Hf Hf O O Hf O Hf O O Hf O Hf O Hf O O O Hf O Hf Hf O O O O O Hf Hf O Hf Hf Hf Hf O O O O O O Hf O O O O Hf O O Nb O O Nb O O Lu O Lu O O O", "tags": "011110111000001011111011111000010110111000100010011000110110111011010101211221211111222112112222112221111222212121111222221121121111112211222222111111111111", "positions_angstrom": [[4.499, 5.243, 8.198], [1.82, 2.509, 10.04], [5.496, 4.825, 12.363], [5.445, 6.276, 13.12], [3.973, 1.392, 13.526], [5.368, 9.921, 8.028], [6.983, 4.23, 12.64], [9.708, 0.178, 9.839], [2.17, 5.984, 12.553], [0.792, 3.009, 8.849], [7.914, 2.068, 6.574], [8.447, 5.785, 8.708], [2.76, 0.124, 5.834], [0.438, 2.083, 6.064], [9.203, 6.366, 10.052], [2.792, 8.955, 5.421], [1.332, 5.23, 14.991], [7.494, 9.661, 10.689], [1.668, 6.498, 14.013], [8.389, 5.982, 11.405], [0.206, 5.827, 10.446], [0.823, 3.657, 5.679], [1.682, 6.19, 10.996], [5.85, 1.07, 10.036], [9.279, 7.963, 9.788], [8.03, 1.768, 11.149], [1.596, 1.926, 11.565], [3.788, 9.513, 8.222], [1.086, 4.467, 8.13], [6.609, 2.054, 5.569], [2.963, 7.455, 6.252], [4.497, 7.221, 10.171], [4.731, 3.863, 5.944], [6.392, 0.482, 12.668], [4.264, 5.653, 9.754], [4.02, 1.155, 5.416], [3.367, 2.882, 13.683], [0.162, 7.094, 13.677], [3.844, 8.813, 12.28], [8.201, 5.135, 7.251], [9.337, 1.757, 5.821], [6.716, 5.608, 6.682], [0.014, 1.753, 11.8], [8.079, 3.522, 7.278], [2.84, 0.066, 7.453], [6.01, 0.874, 8.444], [5.235, 4.84, 10.77], [5.057, 2.26, 6.102], [9.622, 5.495, 6.48], [9.505, 1.643, 10.54], [6.916, 0.596, 11.154], [3.342, 8.028, 7.729], [1.396, 0.926, 5.374], [5.08, 5.308, 6.669], [3.477, 8.345, 10.761], [8.249, 5.222, 12.829], [7.493, 1.018, 7.765], [2.27, 0.473, 11.914], [4.453, 3.899, 13.138], [1.676, 6.366, 6.268], [2.729, 5.308, 10.131], [6.237, 6.424, 14.56], [9.822, 2.902, 9.561], [4.261, 6.503, 5.871], [3.519, 9.629, 9.803], [9.457, 4.581, 13.653], [0.707, 5.04, 6.618], [9.108, 9.346, 10.61], [0.707, 1.94, 7.646], [2.083, 2.967, 12.712], [5.08, 1.998, 7.715], [9.716, 9.279, 12.071], [8.933, 4.791, 21.087], [1.69, 7.516, 18.044], [6.114, 2.133, 15.013], [3.682, 2.205, 22.193], [7.182, 2.206, 22.195], [3.648, 4.58, 17.126], [5.431, 6.154, 22.568], [1.866, 8.811, 16.54], [1.832, 10.326, 19.04], [10.065, 7.827, 15.965], [4.097, 7.567, 17.341], [9.737, 5.93, 15.211], [0.178, 8.928, 20.811], [8.934, 3.349, 22.617], [3.681, 8.927, 20.808], [1.673, 10.007, 14.449], [6.116, 7.805, 15.312], [3.686, 6.206, 20.609], [5.837, 5.135, 15.458], [0.278, 10.104, 16.913], [7.176, 8.926, 20.81], [8.926, 10.04, 21.094], [7.18, 6.207, 20.609], [8.927, 0.906, 22.567], [2.109, 2.21, 18.05], [0.188, 6.376, 18.578], [5.429, 10.044, 21.097], [7.186, 3.677, 20.801], [1.931, 3.347, 22.61], [0.207, 1.035, 18.363], [4.952, 9.938, 14.792], [5.286, 3.46, 16.344], [8.955, 4.958, 19.033], [0.182, 6.208, 20.608], [5.434, 4.794, 21.086], [5.43, 0.909, 22.574], [0.178, 7.45, 22.197], [8.836, 10.326, 18.857], [3.68, 7.452, 22.197], [3.16, 3.035, 15.289], [8.926, 8.595, 22.622], [5.538, 5.375, 18.876], [8.992, 3.68, 17.445], [1.866, 5.005, 18.934], [7.373, 6.327, 18.426], [0.18, 2.204, 22.191], [1.93, 6.152, 22.564], [3.684, 3.676, 20.799], [1.93, 0.905, 22.564], [0.178, 0.957, 20.608], [6.798, 8.084, 17.811], [7.014, 1.243, 18.441], [7.176, 7.451, 22.198], [5.023, 2.152, 17.961], [1.796, 3.774, 16.744], [1.93, 10.039, 21.092], [5.318, 8.978, 16.76], [3.649, 6.057, 18.462], [5.399, 10.287, 18.936], [8.938, 2.212, 18.772], [8.191, 5.564, 16.661], [7.132, 3.027, 17.207], [3.688, 0.957, 20.61], [1.93, 8.594, 22.62], [3.574, 0.831, 18.505], [3.432, 10.061, 16.896], [7.177, 0.957, 20.611], [0.182, 3.677, 20.797], [5.427, 8.598, 22.626], [1.934, 4.791, 21.086], [8.93, 6.154, 22.566], [5.432, 3.351, 22.612], [6.572, 0.416, 14.553], [0.029, 2.539, 16.758], [8.304, 10.109, 14.735], [3.21, 10.197, 13.412], [6.855, 0.072, 16.759], [0.112, 5.064, 17.003], [10.127, 9.191, 14.027], [9.097, 7.522, 18.613], [8.693, 9.1, 17.138], [7.84, 6.371, 14.018], [1.961, 7.768, 10.728], [2.443, 7.613, 14.918]]}, "structure_after_r2SCAN": {"cell_angstrom": [10.5, 10.5, 28.0], "elements": "O O Si O O O O O O Si Si O Si Si Si O O O Si O O O Si O O O Si Si O O Si O O O Si O Si O O Si O O O O O Si O Si O Si Si O O Si Si Si O O O O O Si O O O O Si Si O O O O Hf O O Hf Hf O O Hf O O O Hf O O O O O O O O O Hf O O O Hf Hf O O Hf O Hf O O Hf O Hf O Hf O O O Hf O Hf Hf O O O O O Hf Hf O Hf Hf Hf Hf O O O O O O Hf O O O O Hf O O Nb O O Nb O O Lu O Lu O O O", "tags": "011110111000001011111011111000010110111000100010011000110110111011010101211221211111222112112222112221111222212121111222221121121111112211222222111111111111", "positions_angstrom": [[4.499, 5.243, 8.198], [1.816, 2.501, 10.02], [5.371, 4.866, 12.361], [5.332, 6.347, 13.052], [3.899, 1.439, 13.436], [5.368, 9.921, 8.028], [6.854, 4.266, 12.636], [9.666, 0.195, 9.79], [2.098, 6.048, 12.516], [0.792, 3.009, 8.849], [7.914, 2.068, 6.574], [8.447, 5.785, 8.708], [2.76, 0.124, 5.834], [0.438, 2.083, 6.064], [9.156, 6.389, 10.048], [2.792, 8.955, 5.421], [1.203, 5.294, 14.92], [7.442, 9.683, 10.634], [1.546, 6.566, 13.952], [8.284, 6.008, 11.361], [0.14, 5.836, 10.457], [0.823, 3.657, 5.679], [1.622, 6.225, 10.956], [5.799, 1.101, 10.021], [9.246, 7.98, 9.773], [7.991, 1.776, 11.113], [1.541, 1.923, 11.532], [3.788, 9.513, 8.222], [1.086, 4.467, 8.13], [6.609, 2.054, 5.569], [2.963, 7.455, 6.252], [4.444, 7.218, 10.173], [4.731, 3.863, 5.944], [6.305, 0.502, 12.616], [4.204, 5.656, 9.74], [4.02, 1.155, 5.416], [3.257, 2.902, 13.634], [0.048, 7.164, 13.601], [3.751, 8.811, 12.274], [8.201, 5.135, 7.251], [9.337, 1.757, 5.821], [6.716, 5.608, 6.682], [-0.037, 1.751, 11.768], [8.079, 3.522, 7.278], [2.84, 0.066, 7.453], [6.01, 0.874, 8.444], [5.125, 4.811, 10.77], [5.057, 2.26, 6.102], [9.622, 5.495, 6.48], [9.465, 1.653, 10.502], [6.869, 0.614, 11.122], [3.342, 8.028, 7.729], [1.396, 0.926, 5.374], [5.08, 5.308, 6.669], [3.423, 8.354, 10.746], [8.12, 5.256, 12.779], [7.493, 1.018, 7.765], [2.208, 0.474, 11.866], [4.33, 3.987, 13.198], [1.676, 6.366, 6.268], [2.659, 5.331, 10.094], [6.11, 6.529, 14.494], [9.814, 2.917, 9.543], [4.261, 6.503, 5.871], [3.516, 9.64, 9.799], [9.325, 4.624, 13.61], [0.707, 5.04, 6.618], [9.055, 9.374, 10.565], [0.707, 1.94, 7.646], [1.995, 3.001, 12.651], [5.08, 1.998, 7.715], [9.638, 9.339, 12.036], [8.682, 4.888, 20.94], [1.484, 7.583, 17.978], [5.996, 2.231, 14.918], [3.431, 2.301, 22.046], [6.931, 2.302, 22.048], [3.419, 4.684, 16.987], [5.18, 6.25, 22.42], [1.707, 8.899, 16.49], [1.607, 10.398, 18.887], [9.91, 7.893, 15.892], [3.834, 7.692, 17.201], [9.588, 6.009, 15.117], [-0.073, 9.024, 20.664], [8.683, 3.446, 22.47], [3.43, 9.024, 20.661], [1.572, 10.083, 14.398], [6.011, 7.922, 15.238], [3.434, 6.302, 20.462], [5.658, 5.272, 15.416], [0.074, 10.182, 16.779], [6.925, 9.022, 20.662], [8.675, 10.136, 20.947], [6.928, 6.304, 20.462], [8.676, 1.002, 22.42], [1.868, 2.301, 17.954], [-0.061, 6.458, 18.432], [5.178, 10.14, 20.95], [6.935, 3.774, 20.654], [1.68, 3.443, 22.463], [-0.017, 1.12, 18.21], [4.788, 10.012, 14.723], [5.078, 3.567, 16.232], [8.719, 5.034, 18.893], [-0.069, 6.304, 20.46], [5.183, 4.89, 20.939], [5.179, 1.005, 22.426], [-0.073, 7.547, 22.05], [8.599, 10.419, 18.714], [3.429, 7.548, 22.05], [2.99, 3.023, 15.235], [8.674, 8.692, 22.474], [5.285, 5.465, 18.733], [8.772, 3.753, 17.301], [1.626, 5.085, 18.795], [7.129, 6.397, 18.284], [-0.071, 2.3, 22.044], [1.678, 6.248, 22.416], [3.433, 3.772, 20.652], [1.679, 1.001, 22.417], [-0.074, 1.053, 20.461], [6.556, 8.169, 17.739], [6.79, 1.347, 18.318], [6.925, 7.548, 22.051], [4.793, 2.258, 17.837], [1.588, 3.845, 16.624], [1.678, 10.135, 20.945], [5.108, 9.078, 16.68], [3.39, 6.158, 18.317], [5.163, 10.377, 18.794], [8.717, 2.303, 18.64], [8.004, 5.66, 16.54], [6.898, 3.137, 17.126], [3.436, 1.053, 20.463], [1.678, 8.691, 22.473], [3.344, 0.947, 18.373], [3.243, 10.189, 16.777], [6.926, 1.054, 20.464], [-0.069, 3.773, 20.65], [5.176, 8.695, 22.479], [1.682, 4.887, 20.939], [8.679, 6.25, 22.418], [5.181, 3.448, 22.465], [6.434, 0.504, 14.502], [-0.192, 2.597, 16.624], [8.173, 10.221, 14.686], [3.128, 10.221, 13.378], [6.652, 0.163, 16.647], [-0.099, 5.116, 16.879], [10.023, 9.298, 14.0], [8.852, 7.598, 18.498], [8.468, 9.167, 17.016], [7.708, 6.436, 13.943], [1.901, 7.795, 10.656], [2.292, 7.687, 14.871]]}, "run_times": ["melt and quench of 2 cells with the learned potential PET-MAD, 64 runs (156 atoms): 2,317 to 8,830 s each on 4 vCPUs (AMD EPYC, Intel Xeon).", "r²SCAN relaxation, 128 runs (156 atoms): 82 to 700 s each on 16 vCPUs (AMD EPYC, Intel Xeon).", "HSE06 single point, 4 runs (156 atoms): 394 to 645 s each on 16 vCPUs (AMD EPYC, Intel Xeon)."]}